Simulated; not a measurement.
{"formula": "Ba2BiTaO6", "space_group": "Fm-3m", "property": "effective masses", "method": {"name": "r²SCAN without spin–orbit coupling or phonons, as the bare bands' conductivity masses, averaged over each edge's carriers at 300 K", "program": "The DFT code and BoltzTraP2 26.3.1", "known_error": "Without spin–orbit coupling, masses in compounds of Tl, Pb, Bi, Po or At can be far off, and in our tests on two lead chalcogenides were about four times the measured ones or more."}, "notes": ["The distance to the next band is the least at one k-point, among the states within 0.1 eV of the edge.", "Spin–orbit coupling on its heavy atoms can change the masses markedly.", "The remaining notes are on the crystal's structure and ground state.", "A real form can lie above another if it is made at high pressure or temperature. DFT can also misrank two forms, as r²SCAN puts rutile above anatase, and hcp Co above bcc.", "With spin–orbit coupling a gap in r²SCAN is usually too narrow, so it needn't be nearer the real one than the gap without."], "caution": "The crystal's structure or ground state is in some doubt; see the notes after the results.", "values": {"electron_mass_mₑ": 1.1, "electron_density_of_states_mass_mₑ": 2.7, "effective_density_of_conduction_states_at_300_K_per_cm3": 1.1e+20, "conduction_bottom_at": "L", "distance_to_the_next_conduction_band_eV": 0.16, "hole_mass_mₑ": 0.39, "hole_density_of_states_mass_mₑ": 0.95, "effective_density_of_valence_states_at_300_K_per_cm3": 2.3e+19, "valence_top_at": "L", "distance_to_the_next_valence_band_eV": 1.74}, "structure": {"cell": {"a": 8.605}, "sites": [["Ba", "8c", 0.25, 0.25, 0.25], ["Bi", "4a", 0, 0, 0], ["Ta", "4b", 0.5, 0.5, 0.5], ["O", "24e", 0.2692, 0, 0]], "relaxed_in": "r²SCAN", "starting_structure": "a calculated one from the Materials Project"}, "ground_state": {"method": "r²SCAN", "program": "dft", "energy_above_hull_meV_per_atom": 25, "magnetic_order": "none"}, "notes_on_the_results": {"notes": ["The remaining notes are on the crystal's structure and ground state.", "Another structure of this formula, one from the Materials Project in space group C2/m, lies 15 meV per atom below the crystal.", "Without spin–orbit coupling, a wide gap in r²SCAN of an oxide of Bi is typically within about 10% of the measured edge of absorption."]}, "run_times": {"this_property": ["r²SCAN single point with band energies, 3 runs (10 atoms, 4×4×4 k-mesh): from 6 s (bands at 29 k-points) to 16 s (bands at 105 k-points) on 4 vCPUs (AMD EPYC), summing to 29 s.", "r²SCAN single point with band energies, 3 runs (10 atoms, 4×4×4 k-mesh): from 7 s (bands at 225 k-points) to 15 s (bands at 320 k-points) on 16 vCPUs (AMD EPYC), summing to 30 s.", "BoltzTraP2, band interpolation and Boltzmann transport (10 atoms, 6 bands, 355 irreducible k-points): 14 s on 4 vCPUs (AMD EPYC).", "Together these used 11 vCPU-minutes."]}}